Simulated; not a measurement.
{"formula": "MgCdTe2", "space_group": "Pmc2_1", "property": "point defect", "of": {"defect": "Cd on Te's site", "site": ["Te", "2a", 0, 0.1639, 0.6283]}, "method": {"name": "r²SCAN+rVV10 supercell at one k-point, searched from several starting structures in PBEsol, corrected for its size, and set against HSE06's band edges", "program": "VASP 6.6.1, with our DFT code for the band edges and the permittivity, and pydefect 0.10.1 for the correction", "known_error": "This sort of defect wasn't checked systematically, but donors' levels deeper than 0.1 eV were 0.4 eV from measured ones on average, and anion vacancies' 0.6 eV; formation energies were 0.5 eV off for Schottky and Frenkel pairs, nearly all in halides, and a like calculation of neutral oxygen vacancies was 0.8 eV off."}, "notes": ["Charges from +2 to −4 were calculated, in a supercell of 48 atoms whose images lie 10.9 Å apart. There, at one mean-value k-point, away from Γ, VASP relaxed 20 defect structures with PBEsol, and then, with r²SCAN+rVV10, the best at each charge that the defect held. A relaxation stops, often at its first step in the second functional, once it is predicted to gain under 4 meV more in the first or 8 meV in the second, and that gain is counted. One that runs out of steps may have up to 50 meV left. The size correction (after Kumagai and Oba) uses a static permittivity of 8.3 to 8.8 by axis.", "The remaining notes are on the crystal's structure and ground state.", "The gap in r²SCAN+rVV10 is typically 20 to 30% too narrow, by our tests.", "With spin–orbit coupling a gap in r²SCAN+rVV10 is usually too narrow, so it needn't be nearer the real one than the gap without."], "caution": "Some of these results are doubtful; see the notes after them.", "values": {"host_band_gap_eV": 2.42, "stable_charges": [2, 1, 0, -1], "transition_levels": [{"charges": "+2/+1", "above_valence_band_eV": 1.12, "below_conduction_band_eV": 1.29}, {"charges": "+1/0", "above_valence_band_eV": 1.26, "below_conduction_band_eV": 1.15}, {"charges": "0/-1", "above_valence_band_eV": 2.0, "below_conduction_band_eV": 0.41}], "formation_energy_with_fermi_level_at_valence_band_top_eV": {"+2": 0.32, "+1": 1.44, "0": 2.71, "-1": 4.71, "-2": 7.22, "-3": 10.31}, "formation_energy_with_fermi_level_in_mid_gap_eV": 2.65, "growth_for_these_energies": {"favours_the_defect": "most", "chemical_potentials_from_elements_at_0_K_eV": {"Cd": 0.0, "Te": -1.03}, "in_equilibrium_with": ["elemental Cd", "solid MgTe from the Materials Project"]}, "opposite_growth": {"chemical_potentials_from_elements_at_0_K_eV": {"Cd": -0.94, "Te": -0.09}, "in_equilibrium_with": ["solid CdTe from the Materials Project", "solid MgTe₂ from the Materials Project"], "adds_to_formation_energy_eV": 1.89}, "unpaired_electrons": {"+2": 0, "+1": 1, "0": 0, "-1": 1}, "capture_of_a_carrier": {"charge_before": 0, "captures": "hole", "zero_phonon_line_eV": 1.26, "relaxation_energy_eV": 0.63, "mean_phonon_energy_meV": 13, "huang_rhys_factor": null, "classical_barrier_to_nonradiative_capture_eV": 0.16, "emission_peak_if_radiative_eV": 0.63, "emission_width_at_300_K_eV": 0.43}}, "structure": {"cell": {"a": 4.588, "b": 7.908, "c": 7.498}, "sites": [["Mg", "2a", 0, 0.1665, 0], ["Cd", "2b", 0.5, 0.3332, 0.4986], ["Te", "2a", 0, 0.1639, 0.6283], ["Te", "2b", 0.5, 0.3293, 0.1211]], "relaxed_in": "r²SCAN+rVV10", "starting_structure": "a calculated one from the Alexandria database"}, "ground_state": {"method": "r²SCAN+rVV10", "program": "our DFT code", "energy_above_hull_meV_per_atom": 4, "magnetic_order": "none"}, "notes_on_the_results": {"notes": ["Aligned by the mean electrostatic potential, HSE06's valence-band top lies 0.25 eV below r²SCAN+rVV10's, and its conduction-band bottom 0.11 eV above r²SCAN+rVV10's, whose gap is 2.06 eV with the supercell's settings. These values leave out spin–orbit coupling, which narrows the ground state's gap by 0.25 eV. Unless it is said below, a deep level stays put while those edges move, so its depth changes by that edge's shift.", "At a charge of −1, with one unpaired electron and 59% of the atoms' spin on two Cd and one Mg, it has 2 Cd at 2.73 to 2.83 Å and 2 Mg at 2.78 to 2.98 Å, where Te had 2 Mg at 2.79 Å and 2 Cd at 2.83 Å, and lies 0.4 Å off the site, and one Cd atom has moved 1.4 Å off its site. At a charge of 0, it has 2 Cd at 2.72 Å and 2 Mg at 2.97 to 3.01 Å, where Te had 2 Mg at 2.79 Å and 2 Cd at 2.83 Å, and one Cd atom has moved 1.6 Å off its site. At a charge of +1, with one unpaired electron and 75% of the atoms' spin on three Cd and two Te, it has 2 Cd at 2.79 Å and 1 Mg at 3.28 Å, where Te had 2 Mg at 2.79 Å and 2 Cd at 2.83 Å (of which 1 Mg is now 3.59 Å away), and lies 0.3 Å off the site. At a charge of +2, it has 1 Cd at 3.04 Å, 2 Mg at 3.12 to 3.19 Å and 2 Te at 3.47 to 3.57 Å, where Te had 2 Mg at 2.79 Å and 2 Cd at 2.83 Å (of which 1 Cd is now 4.93 Å away), and lies 1.4 Å off the site.", "At a charge of −2 it or the atoms near it can rearrange, but the best such structure that was found misses being stable by 0.10 eV where it comes nearest: it has 2 Mg at 2.65 to 2.90 Å and 2 Cd at 2.67 to 2.87 Å, where Te had 2 Mg at 2.79 Å and 2 Cd at 2.83 Å, and lies 0.9 Å off the site, and one Cd atom has moved 1.3 Å towards the defect's site.", "These energies put the crystal 4 meV per atom above its competing phases of other formulas, which is within the functional's error, so it is taken as level with them, which narrows the chemical potentials' range or fixes them.", "At a charge of 0 the defect can capture a hole from the valence-band top, which frees 1.26 eV. The atoms then move, by 20.4 amu^½ Å in mass-weighted distance, and give 0.63 eV to phonons, so the emission peaks at 0.63 eV. Of that relaxation, 0.07 eV is the correction for the cell's size, mostly for the ions' polarisation beyond it. The motion and its forces are only those within the cell. By the forces that set off that motion, the phonons' mean energy is 13 meV, and so the Huang–Rhys factor is 50. That makes the band 0.21 eV wide at half its height in the cold, and 0.43 eV at 300 K. The two states' parabolas cross 0.16 eV up, which is the classical barrier to capture without light. Any error in HSE06's gap passes into these energies. Stiff modes rule the phonons' mean energy, and far softer ones the atoms' motion, so that Huang–Rhys factor can't be trusted. In our tests in GaN, this method's emission peaks were 0.15 to 0.9 eV too low.", "It didn't settle on every site, so a lower one may have been missed.", "With the Fermi level at the valence-band top, the formation energy is 13.53 eV at a charge of −4. By these runs that charge is never stable, and in a larger cell the defect may not keep it.", "The size correction reaches 1.7 eV, so the energy at a charge of −3 is less sure. The charge +1 is stable by only 0.07 eV, which is within this method's error, so it may not be stable at all. Only the nearest neighbours are listed, so longer bonds may be left out. HSE06 often makes so wide a gap too narrow, by a few tenths of an eV or, in the widest, by over 2 eV, so levels may lie further from one edge or both than is given, and one just inside the true gap may be missed. The edges' error also passes into the formation energies of charged states, and of those with a shallow or localised carrier.", "Another form of this crystal is 1 meV per atom lower, so this one may be unstable to a distortion that this supercell can't hold."]}, "run_times": {"this_property": ["Our DFT code, r²SCAN single point, 2 runs (8 atoms): 8 s (45 k-points) and 16 s (144 k-points) on 4 vCPUs (AMD EPYC).", "Our DFT code, r²SCAN single point with band energies, 3 runs (8 atoms): from 9 s (45 k-points, bands at 4 k-points) to 16 s (45 k-points, bands at 48 k-points) on 4 vCPUs (AMD EPYC), summing to 37 s.", "Our DFT code, HSE06 single point with band energies (8 atoms, 45 k-points, bands at 2 k-points): 67 s on 16 vCPUs (AMD EPYC).", "Our DFT code, r²SCAN DFPT Γ-point phonons, permittivity and Born charges with their ground state (8 atoms, 54 k-points, 128-point k-mesh for the density and further k-points of its own for the field's response): 78 s on 16 vCPUs (AMD EPYC).", "pydefect, finite-size charge corrections, 25 runs: 2 to 3 s each on 4 vCPUs, summing to 52 s.", "Its runs, timed or not, include those on the perfect crystal, and any on an element, but not those behind its hull of competing phases."]}}